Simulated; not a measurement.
{"formula": "Ca3PdSn3Bi2", "space_group": "P-62m", "property": "plasma frequency and Fermi velocity", "method": {"name": "r²SCAN+rVV10", "program": "The DFT code and BoltzTraP2 26.3.1", "known_error": "In our tests on 28 metals, its plasma frequencies missed the measured ones by 13% in the median and were mostly too high, most of all in the magnets Fe and FeSn, at 1.7 and 2.6 times the measured."}, "notes": ["BoltzTraP2 interpolated the bands from 480 irreducible k-points. The sums over the Fermi surface are at 300 K, without spin–orbit coupling. The plasma frequency is Drude's, unscreened. All electrons are taken to have one mean free path λ, which isn't calculated. Correlations that make electrons heavier are left out."], "structure": {"cell": {"a": 8.045, "c": 4.402}, "sites": [["Ca", "3f", 0.3852, 0, 0], ["Pd", "1a", 0, 0, 0], ["Sn", "3g", 0.7758, 0, 0.5], ["Bi", "2d", "1/3", "2/3", 0.5]], "relaxed_in": "r²SCAN+rVV10", "starting_structure": "a calculated one from the Alexandria database"}, "values": {"plasma_frequency_eV": 4.3, "rms_fermi_velocity_1e5_m_per_s": 6.72, "resistivity_times_mean_free_path_1e-16_ohm_m2": 19.3, "lowest_plasma_frequency_eV": 3.64, "highest_plasma_frequency_eV": 4.59, "resistivity_times_mean_free_path_along_best_axis_1e-16_ohm_m2": 17.4, "resistivity_times_mean_free_path_along_worst_axis_1e-16_ohm_m2": 24.8}, "ground_state": {"method": "r²SCAN+rVV10", "program": "dft", "energy_above_hull_meV_per_atom": 57, "magnetic_order": "none"}, "notes_on_the_results": {"notes": ["The plasma frequency is 4.59 eV in the ab plane and 3.64 along c, with a root mean square of 4.30. On their own k-mesh, these sums have 0.43 states per eV and atom at the Fermi level.", "The resistivity times λ is 17.4 × 10⁻¹⁶ Ω m² in the ab plane and 24.8 along c, with a harmonic mean of 19.3."]}, "run_times": {"this_property": ["r²SCAN+rVV10 single point with band energies (9 atoms, 225 k-points, bands at 42 k-points): 24 s on 4 vCPUs (AMD EPYC).", "r²SCAN+rVV10 single point with band energies, 6 runs (9 atoms, 225 k-points): from 13 s (bands at 80 k-points) to 26 s (bands at 320 k-points) on 16 vCPUs (AMD EPYC), summing to 2.1 min.", "BoltzTraP2, band interpolation and Boltzmann transport, 4 runs (9 atoms, 6 bands): from 8 s (80 irreducible k-points) to 11 s (480 irreducible k-points) on 4 vCPUs (AMD EPYC), summing to 36 s.", "Together these used 38 vCPU-minutes."]}}